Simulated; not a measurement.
{"material": "β-Al₁.₂₅Ga₀.₇₅O₃/β-Ga₂O₃ on β-Al₀.₇₅Ga₁.₂₅O₃(001)", "family": "junctions of β-Ga₂O₃'s alloys", "design": {"substrate": "beta-Al0.75Ga1.25O3", "face": "001", "first": "beta-Al1.25Ga0.75O3", "second": "beta-Ga2O3"}, "junction": "β-Al₁.₂₅Ga₀.₇₅O₃/β-Ga₂O₃ on β-Al₀.₇₅Ga₁.₂₅O₃(001)", "structure": "β-gallia", "substrate": "β-Al₀.₇₅Ga₁.₂₅O₃", "face": "(001)", "method": {"program": "dft", "version": "0.2.0 for most permittivities and relaxations of superlattices", "settings": "PAW at 520 eV. Each layer is relaxed in r²SCAN as a strained bulk crystal. Its band edges are those of a dielectric-dependent hybrid, which is PBE0 with its share of exact exchange set once to the inverse of the layer's electronic permittivity in r²SCAN. r²SCAN adds the shifts from a finer k-mesh and from spin–orbit coupling. The potentials at the atoms of an r²SCAN superlattice line up the two layers, whose middles are held while the interfaces relax, and the barriers are the mean of its two interfaces'."}, "check_against_measurements": {"summary": "The barrier for electrons was compared with 10 measured junctions of β-(Al,Ga)₂O₃ on β-Ga₂O₃ (Bhuiyan et al., 2020, 2021 and 2023; Wakabayashi et al., 2018), each a valence offset from photoemission plus measured gaps, with up to 52% Al, which was rounded to eighths. Its mean error was 0.07 eV in a value and 0.12 eV in a change between two junctions, but nine of the ten come from one laboratory and are uncertain by 0.15 to 0.2 eV, and four are on (100), which isn't offered here since its calculated value depends by up to 0.2 eV on where the alloy's cell is cut. The barrier for holes, on which the type of alignment rests, failed its check, and the face's effect, alloys with In or more Al, other substrates and the gaps are unchecked.", "properties": {"barrier for electrons": {"bar": "met", "least_change_taken_as_resolved": "0.2 eV"}}, "failed": {"barrier for holes": "an error in a change of 0.133 eV, against a bar of 0.06 and 0.125 for predicting no change"}}, "warnings": "An alloy is one small ordered cell, the interfaces are undoped, and the atoms don't vibrate. Whether a layer could be grown, or would relax its strain, separate or take another structure, is untested.", "definitions": "The barrier for electrons is the second layer's conduction edge less the first's, and that for holes is the first's valence edge less the second's. Of the four methods, the last is the result, and the only one that the check against measurements speaks of. The substrate only sets the lattice in the plane. Strain is positive under tension, against a lattice that in an alloy is interpolated linearly between calculated ones.", "barriers_from_the_first_layer_into_the_second_eV": {"r²SCAN": {"electrons": -1.061, "holes": 0.136}, "HSE06": {"electrons": -1.003, "holes": 0.099}, "dielectric-dependent hybrid": {"electrons": -1.166, "holes": -0.195}, "that hybrid with spin–orbit coupling": {"electrons": -1.166, "holes": -0.194}}, "calculated_alignment": "straddling (type I)", "layers": [{"material": "β-Al₁.₂₅Ga₀.₇₅O₃", "is_an_ordered_model_of_an_alloy": true, "strains_along_the_cell_vectors_in_the_plane_percent": [0.93, 1.12], "principal_strains_in_the_plane_percent": [0.93, 1.12], "strain_along_the_growth_percent": -0.62, "mean_bonds_A": {"Al–O": 1.941, "Al–O in tetrahedra": 1.789, "Ga–O in tetrahedra": 1.842}, "electronic_permittivity_r2scan": 3.26, "share_of_exact_exchange": 0.307, "orbitals_of_the_edges_r2scan": {"valence": {"O 2p": 0.98, "Al 3p": 0.006, "Ga 4p": 0.006}, "conduction": {"O 2s": 0.307, "O 2p": 0.063, "Al 3s": 0.241, "Ga 4s": 0.379, "Ga 4p": 0.006}}, "gap_eV": {"r²SCAN": 4.089, "HSE06": 5.226, "dielectric-dependent hybrid": 6.57, "that hybrid with spin–orbit coupling": 6.57}, "structure_before_relaxing_A": {"symbols": ["O", "O", "O", "O", "O", "O", "O", "O", "O", "O", "O", "O", "Al", "Al", "Al", "Al", "Al", "Ga", "Ga", "Ga"], "cell": [[12.086, 0.0, 0.0], [0.0, 2.991, 0.0], [-1.364242, 0.0, 5.488405]], "positions": [[1.844123, 0.0, 0.603725], [7.887123, 1.4955, 0.603725], [5.644046, 0.0, 1.41052], [11.687046, 1.4955, 1.41052], [9.398948, 0.0, 2.398433], [3.355948, 1.4955, 2.398433], [1.32281, 0.0, 3.089972], [7.36581, 1.4955, 3.089972], [5.077712, 0.0, 4.077885], [-0.965288, 1.4955, 4.077885], [8.877634, 0.0, 4.884681], [2.834634, 1.4955, 4.884681], [7.548388, 0.0, 1.723359], [1.505388, 1.4955, 1.723359], [3.17337, 0.0, 3.765046], [9.21637, 1.4955, 3.765046], [10.71859, 0.0, 1.125123], [4.67559, 1.4955, 1.125123], [0.003167, 0.0, 4.363282], [6.046167, 1.4955, 4.363282]]}, "structure_after_relaxing_A": {"symbols": ["O", "O", "O", "O", "O", "O", "O", "O", "O", "O", "O", "O", "Al", "Al", "Al", "Al", "Al", "Ga", "Ga", "Ga"], "cell": [[12.086, 0.0, 0.0], [0.0, 2.991, 0.0], [-1.412241, 0.0, 5.487473]], "positions": [[1.767658, 0.0, 0.646979], [7.85606, 1.4955, 0.631714], [5.710973, 0.0, 1.435951], [11.660725, 1.4955, 1.411748], [9.389708, 0.0, 2.365481], [3.287113, 1.4955, 2.391226], [1.311007, 0.0, 3.083172], [7.400501, 1.4955, 3.0996], [4.974552, 0.0, 4.048538], [-1.055127, 1.4955, 4.050866], [8.917464, 0.0, 4.897918], [2.815508, 1.4955, 4.849181], [7.563445, 0.0, 1.738451], [1.443262, 1.4955, 1.739978], [3.134505, 0.0, 3.73707], [9.202101, 1.4955, 3.767019], [10.725701, 0.0, 1.136093], [4.679729, 1.4955, 1.135692], [-0.049101, 0.0, 4.360165], [6.001807, 1.4955, 4.347882]]}}, {"material": "β-Ga₂O₃", "is_an_ordered_model_of_an_alloy": false, "strains_along_the_cell_vectors_in_the_plane_percent": [-1.37, -1.58], "principal_strains_in_the_plane_percent": [-1.58, -1.37], "strain_along_the_growth_percent": 0.97, "mean_bonds_A": {"Ga–O": 1.984, "Ga–O in tetrahedra": 1.837}, "electronic_permittivity_r2scan": 3.76, "share_of_exact_exchange": 0.266, "orbitals_of_the_edges_r2scan": {"valence": {"O 2p": 0.986, "Ga 3d": 0.007}, "conduction": {"O 2s": 0.322, "O 2p": 0.009, "Ga 4s": 0.651, "Ga 4p": 0.017}}, "gap_eV": {"r²SCAN": 3.164, "HSE06": 4.322, "dielectric-dependent hybrid": 5.209, "that hybrid with spin–orbit coupling": 5.21}, "structure_before_relaxing_A": {"symbols": ["O", "O", "O", "O", "O", "O", "O", "O", "O", "O", "O", "O", "Ga", "Ga", "Ga", "Ga", "Ga", "Ga", "Ga", "Ga"], "cell": [[12.086, 0.0, 0.0], [0.0, 2.991, 0.0], [-1.399046, 0.0, 5.691607]], "positions": [[1.840295, 0.0, 0.626077], [7.883295, 1.4955, 0.626077], [5.635101, 0.0, 1.462743], [11.678101, 1.4955, 1.462743], [9.383739, 0.0, 2.487232], [3.340739, 1.4955, 2.487232], [1.303215, 0.0, 3.204375], [7.346215, 1.4955, 3.204375], [5.051853, 0.0, 4.228864], [-0.991147, 1.4955, 4.228864], [8.846659, 0.0, 5.06553], [2.803659, 1.4955, 5.06553], [7.53746, 0.0, 1.787165], [1.49446, 1.4955, 1.787165], [3.149494, 0.0, 3.904442], [9.192494, 1.4955, 3.904442], [10.711456, 0.0, 1.166779], [4.668456, 1.4955, 1.166779], [-0.024502, 0.0, 4.524828], [6.018498, 1.4955, 4.524828]]}, "structure_after_relaxing_A": {"symbols": ["O", "O", "O", "O", "O", "O", "O", "O", "O", "O", "O", "O", "Ga", "Ga", "Ga", "Ga", "Ga", "Ga", "Ga", "Ga"], "cell": [[12.086, 0.0, 0.0], [0.0, 2.991, 0.0], [-1.382081, 0.0, 5.695658]], "positions": [[1.874314, 0.0, 0.633023], [7.917314, 1.4955, 0.633023], [5.635265, 0.0, 1.439405], [11.678265, 1.4955, 1.439405], [9.398307, -0.0, 2.49823], [3.355307, 1.4955, 2.49823], [1.305612, 0.0, 3.197428], [7.348612, 1.4955, 3.197428], [5.068653, -0.0, 4.256253], [-0.974347, 1.4955, 4.256253], [8.829605, -0.0, 5.062635], [2.786605, 1.4955, 5.062635], [7.519943, -0.0, 1.80161], [1.476943, 1.4955, 1.80161], [3.183976, 0.0, 3.894048], [9.226976, 1.4955, 3.894048], [10.671708, 0.0, 1.14091], [4.628708, 1.4955, 1.14091], [0.03221, 0.0, 4.554748], [6.07521, 1.4955, 4.554748]]}}], "superlattice": {"thicknesses_A": {"β-Al₁.₂₅Ga₀.₇₅O₃": 13.7, "β-Ga₂O₃": 14.2}, "atoms_held": [1, 4, 7, 10, 13, 16, 19, 21, 23, 25, 26, 28, 31, 34, 37, 39, 41, 44, 46, 48, 51, 53, 54, 56, 58, 60, 63, 66, 69, 72, 75, 78, 80, 82, 85, 88, 91, 93, 95, 98], "structure_before_relaxing_A": {"symbols": ["O", "O", "O", "O", "O", "O", "O", "O", "O", "O", "O", "O", "O", "O", "O", "O", "O", "O", "O", "O", "O", "O", "O", "O", "O", "O", "O", "O", "O", "O", "Al", "Al", "Al", "Al", "Al", "Al", "Al", "Al", "Al", "Al", "Al", "Al", "Al", "Ga", "Ga", "Ga", "Ga", "Ga", "Ga", "Ga", "O", "O", "O", "O", "O", "O", "O", "O", "O", "O", "O", "O", "O", "O", "O", "O", "O", "O", "O", "O", "O", "O", "O", "O", "O", "O", "O", "O", "O", "O", "Ga", "Ga", "Ga", "Ga", "Ga", "Ga", "Ga", "Ga", "Ga", "Ga", "Ga", "Ga", "Ga", "Ga", "Ga", "Ga", "Ga", "Ga", "Ga", "Ga"], "cell": [[12.086, 0.0, 0.0], [0.0, 2.991, 0.0], [5.100195, 0.0, 27.957828]], "positions": [[1.767658, 0.0, 0.646979], [12.441417, 0.0, 6.134452], [11.029176, 0.0, 11.621925], [7.85606, 1.4955, 0.631714], [6.443819, 1.4955, 6.119187], [5.031578, 1.4955, 11.60666], [5.710973, 0.0, 1.435951], [4.298732, 0.0, 6.923424], [2.886491, 0.0, 12.410897], [11.660725, 1.4955, 1.411748], [10.248484, 1.4955, 6.899221], [8.836243, 1.4955, 12.386694], [9.389708, 0.0, 2.365481], [7.977467, 0.0, 7.852954], [6.565226, 0.0, 13.340427], [3.287113, 1.4955, 2.391226], [1.874872, 1.4955, 7.878699], [12.548631, 1.4955, 13.366172], [1.311007, 0.0, 3.083172], [11.984766, 0.0, 8.570645], [7.400501, 1.4955, 3.0996], [5.98826, 1.4955, 8.587073], [4.974552, 0.0, 4.048538], [3.562311, 0.0, 9.536011], [11.030873, 1.4955, 4.050866], [9.618632, 1.4955, 9.538339], [8.917464, 0.0, 4.897918], [7.505223, 0.0, 10.385391], [2.815508, 1.4955, 4.849181], [13.489267, 1.4955, 10.336654], [7.563445, 0.0, 1.738451], [6.151204, 0.0, 7.225924], [4.738963, 0.0, 12.713397], [1.443262, 1.4955, 1.739978], [12.117021, 1.4955, 7.227451], [10.70478, 1.4955, 12.714924], [3.134505, 0.0, 3.73707], [1.722264, 0.0, 9.224543], [9.202101, 1.4955, 3.767019], [7.78986, 1.4955, 9.254492], [10.725701, 0.0, 1.136093], [9.31346, 0.0, 6.623566], [7.901219, 0.0, 12.111039], [4.679729, 1.4955, 1.135692], [3.267488, 1.4955, 6.623165], [13.941247, 1.4955, 12.110638], [12.036899, 0.0, 4.360165], [10.624658, 0.0, 9.847638], [6.001807, 1.4955, 4.347882], [4.589566, 1.4955, 9.835355], [9.738671, 0.0, 17.199535], [8.35659, 0.0, 22.895193], [3.695671, 1.4955, 17.199535], [14.39959, 1.4955, 22.895193], [13.499622, 0.0, 18.005916], [12.117541, 0.0, 23.701574], [7.456622, 1.4955, 18.005916], [6.074541, 1.4955, 23.701574], [5.176664, 0.0, 19.064741], [15.880583, 0.0, 24.7604], [11.219664, 1.4955, 19.064741], [9.837583, 1.4955, 24.7604], [10.55205, 0.0, 14.068282], [9.169969, 0.0, 19.76394], [7.787888, 0.0, 25.459598], [4.50905, 1.4955, 14.068282], [15.212969, 1.4955, 19.76394], [13.830888, 1.4955, 25.459598], [14.315091, 0.0, 15.127107], [12.93301, 0.0, 20.822764], [11.550929, 0.0, 26.518423], [8.272091, 1.4955, 15.127107], [6.89001, 1.4955, 20.822764], [5.507929, 1.4955, 26.518423], [5.990043, 0.0, 15.933489], [4.607962, 0.0, 21.629146], [15.311881, 0.0, 27.324804], [12.033043, 1.4955, 15.933489], [10.650962, 1.4955, 21.629146], [9.268881, 1.4955, 27.324804], [15.3843, 0.0, 18.368122], [14.002219, 0.0, 24.06378], [9.3413, 1.4955, 18.368122], [7.959219, 1.4955, 24.06378], [12.430414, 0.0, 14.764902], [11.048333, 0.0, 20.46056], [9.666252, 0.0, 26.156217], [6.387414, 1.4955, 14.764902], [5.005333, 1.4955, 20.46056], [15.709252, 1.4955, 26.156217], [6.450065, 0.0, 17.707422], [5.067984, 0.0, 23.40308], [12.493065, 1.4955, 17.707422], [11.110984, 1.4955, 23.40308], [9.278648, 0.0, 15.425602], [7.896567, 0.0, 21.12126], [6.514486, 0.0, 26.816918], [3.235648, 1.4955, 15.425602], [13.939567, 1.4955, 21.12126], [12.557486, 1.4955, 26.816918]]}, "structure_after_relaxing_A": {"symbols": ["O", "O", "O", "O", "O", "O", "O", "O", "O", "O", "O", "O", "O", "O", "O", "O", "O", "O", "O", "O", "O", "O", "O", "O", "O", "O", "O", "O", "O", "O", "Al", "Al", "Al", "Al", "Al", "Al", "Al", "Al", "Al", "Al", "Al", "Al", "Al", "Ga", "Ga", "Ga", "Ga", "Ga", "Ga", "Ga", "O", "O", "O", "O", "O", "O", "O", "O", "O", "O", "O", "O", "O", "O", "O", "O", "O", "O", "O", "O", "O", "O", "O", "O", "O", "O", "O", "O", "O", "O", "Ga", "Ga", "Ga", "Ga", "Ga", "Ga", "Ga", "Ga", "Ga", "Ga", "Ga", "Ga", "Ga", "Ga", "Ga", "Ga", "Ga", "Ga", "Ga", "Ga"], "cell": [[12.086, 0.0, 0.0], [0.0, 2.991, 0.0], [5.100195, 0.0, 27.957828]], "positions": [[1.764468, 0.0, 0.628853], [12.441417, 0.0, 6.134452], [11.015867, -0.0, 11.634635], [7.861236, 1.4955, 0.63166], [6.443819, 1.4955, 6.119187], [5.013296, 1.4955, 11.607261], [5.711526, 0.0, 1.419899], [4.298732, 0.0, 6.923424], [2.863874, -0.0, 12.422898], [11.659144, 1.4955, 1.399511], [10.248484, 1.4955, 6.899221], [8.82524, 1.4955, 12.404891], [9.389417, -0.0, 2.371127], [7.977467, 0.0, 7.852954], [6.565197, 0.0, 13.315348], [3.285784, 1.4955, 2.387496], [1.874872, 1.4955, 7.878699], [12.547359, 1.4955, 13.364737], [1.308131, 0.0, 3.074767], [11.984766, 0.0, 8.570645], [7.397947, 1.4955, 3.096955], [5.98826, 1.4955, 8.587073], [4.974617, 0.0, 4.043261], [3.562311, 0.0, 9.536011], [11.031009, 1.4955, 4.048617], [9.618632, 1.4955, 9.538339], [8.917464, 0.0, 4.897918], [7.508, 0.0, 10.384089], [2.815508, 1.4955, 4.849181], [13.485696, 1.4955, 10.335115], [7.564541, 0.0, 1.733434], [6.151204, 0.0, 7.225924], [4.711226, -0.0, 12.714708], [1.443923, 1.4955, 1.722038], [12.117021, 1.4955, 7.227451], [10.688947, 1.4955, 12.736932], [3.13136, -0.0, 3.733097], [1.722264, 0.0, 9.224543], [9.200734, 1.4955, 3.766884], [7.78986, 1.4955, 9.254492], [10.722746, -0.0, 1.14208], [9.31346, 0.0, 6.623566], [7.90918, 0.0, 12.106416], [4.678129, 1.4955, 1.132542], [3.267488, 1.4955, 6.623165], [13.934208, 1.4955, 12.109457], [12.036899, 0.0, 4.360165], [10.626902, -0.0, 9.854556], [6.001807, 1.4955, 4.347882], [4.588725, 1.4955, 9.833753], [9.745892, 0.0, 17.204951], [8.35659, 0.0, 22.895193], [3.699628, 1.4955, 17.195554], [14.39959, 1.4955, 22.895193], [13.499622, 0.0, 18.005916], [12.123181, 0.0, 23.702653], [7.456622, 1.4955, 18.005916], [6.078826, 1.4955, 23.686795], [5.176664, 0.0, 19.064741], [15.87837, -0.0, 24.765741], [11.219664, 1.4955, 19.064741], [9.834783, 1.4955, 24.755497], [10.53276, -0.0, 14.063399], [9.169969, 0.0, 19.76394], [7.792638, 0.0, 25.457441], [4.531782, 1.4955, 14.052622], [15.212969, 1.4955, 19.76394], [13.842323, 1.4955, 25.482135], [14.315684, -0.0, 15.134102], [12.93301, 0.0, 20.822764], [11.544335, 0.0, 26.494745], [8.268603, 1.4955, 15.149546], [6.89001, 1.4955, 20.822764], [5.513212, 1.4955, 26.468465], [5.99699, 0.0, 15.921746], [4.607962, 0.0, 21.629146], [15.376076, 0.0, 27.388016], [12.026463, 1.4955, 15.936099], [10.650962, 1.4955, 21.629146], [9.274935, 1.4955, 27.328191], [15.3843, 0.0, 18.368122], [14.013273, 0.0, 24.069096], [9.3413, 1.4955, 18.368122], [7.95854, 1.4955, 24.059527], [12.423323, -0.0, 14.76994], [11.048333, 0.0, 20.46056], [9.662398, -0.0, 26.150074], [6.395888, 1.4955, 14.752004], [5.005333, 1.4955, 20.46056], [15.708243, 1.4955, 26.188208], [6.448407, 0.0, 17.702722], [5.067984, 0.0, 23.40308], [12.493491, 1.4955, 17.710603], [11.110984, 1.4955, 23.40308], [9.279717, -0.0, 15.438623], [7.896567, 0.0, 21.12126], [6.501856, -0.0, 26.7952], [3.252537, 1.4955, 15.417088], [13.939567, 1.4955, 21.12126], [12.542698, 1.4955, 26.811213]]}}, "run_times": ["r²SCAN relaxation of a strained layer in the DFT code, 2 runs (20 atoms): 34 to 55 s each on 16 vCPUs (Intel Xeon).", "r²SCAN bands and permittivity of a strained layer in the DFT code, 2 runs (20 atoms): 67 to 80 s each on 16 vCPUs (AMD EPYC).", "r²SCAN, HSE06, dielectric-dependent hybrid and spin–orbit levels of a strained layer in the DFT code, 2 runs (20 atoms): 60 to 63 s each on 16 vCPUs (AMD EPYC).", "r²SCAN relaxation of the superlattice (100 atoms): 65 s on 16 vCPUs (AMD EPYC)."]}